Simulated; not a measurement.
{"formula": "CaIr4Ge6", "space_group": "I-42m", "property": "plasma frequency and Fermi velocity", "method": {"name": "r²SCAN", "program": "The DFT code and BoltzTraP2 26.3.1", "known_error": "In our tests on 28 metals, its plasma frequencies missed the measured ones by 13% in the median and were mostly too high, most of all in the magnets Fe and FeSn, at 1.7 and 2.6 times the measured."}, "notes": ["BoltzTraP2 interpolated the bands from 102 irreducible k-points. The sums over the Fermi surface are at 300 K, without spin–orbit coupling. The plasma frequency is Drude's, unscreened. All electrons are taken to have one mean free path λ, which isn't calculated. Correlations that make electrons heavier are left out."], "values": {"plasma_frequency_eV": 3.07, "rms_fermi_velocity_1e5_m_per_s": 6.54, "resistivity_times_mean_free_path_1e-16_ohm_m2": 35.7, "lowest_plasma_frequency_eV": 1.3, "highest_plasma_frequency_eV": 3.65, "resistivity_times_mean_free_path_along_best_axis_1e-16_ohm_m2": 25.5, "resistivity_times_mean_free_path_along_worst_axis_1e-16_ohm_m2": 179}, "structure": {"cell": {"a": 6.591, "c": 8.995}, "sites": [["Ca", "2a", 0, 0, 0], ["Ir", "8i", 0.1825, 0.1825, 0.4147], ["Ge", "4c", 0, 0.5, 0], ["Ge", "8i", 0.1673, 0.1673, 0.6985]], "relaxed_in": "r²SCAN", "starting_structure": "a calculated one from the Open Quantum Materials Database"}, "ground_state": {"method": "r²SCAN", "program": "dft", "energy_above_hull_meV_per_atom": 0, "magnetic_order": "none"}, "notes_on_the_results": {"notes": ["The plasma frequency is 3.65 eV in the ab plane and 1.30 along c, with a root mean square of 3.07. On their own k-mesh, these sums have 0.15 states per eV and atom at the Fermi level.", "The resistivity times λ is 25.5 × 10⁻¹⁶ Ω m² in the ab plane and 179 along c, with a harmonic mean of 35.7."]}, "run_times": {"this_property": ["r²SCAN single point with band energies (11 atoms, 6×6×6 k-mesh, bands at 40 k-points): 27 s on 4 vCPUs (AMD EPYC).", "r²SCAN single point with band energies, 2 runs (11 atoms, 6×6×6 k-mesh): 13 s (bands at 102 k-points) and 34 s (bands at 320 k-points) on 16 vCPUs (AMD EPYC).", "BoltzTraP2, band interpolation and Boltzmann transport, 2 runs (11 atoms, 2 bands): 6 s (40 irreducible k-points) and 6 s (102 irreducible k-points) on 4 vCPUs (AMD EPYC).", "Together these used 15 vCPU-minutes."]}}